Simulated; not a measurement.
{"molecule": "TiCl2(NH2)", "what": "The cross section and rate for the ionisation of amidodichlorotitanium by electrons, with its polarisability, in the gas", "formula": "H2Cl2NTi", "ligands": {"NH2": "amido"}, "about": "Each species is calculated as one molecule in vacuum, in its lowest form found. Molecules are chosen to fill series, and some have never been made.", "series": ["The ions of MCl2(NH2), in the gas", "The ions of Ti(NH2)X2, in the gas", "The ions of TiCl2X, in the gas", "The ions of TiClₙ(NH2), in the gas", "The ions of TiCl₃₋ₙ(NH2)ₙ, in the gas", "The ions of TiCl2(NH2)ₙ, in the gas"], "method": {"structure": "The lowest form found of the neutral, a doublet, from starts that the learned potential OrbMol-v2 proposed. It was relaxed in ωB97X-D3(BJ), in PySCF.", "cross_section": "The binary-encounter-Bethe (BEB) model of Kim and Rudd (Phys. Rev. A 50, 3954), a formula with no fitted constant, on the binding and kinetic energies of Hartree–Fock orbitals from PySCF 2.15.1. Those are in def2-TZVP. The level with the largest share (80%) of the orbital that ωB97X-D3(BJ)'s ion lacks is moved to ωB97M-V's vertical ionisation energy, as is any that lies above that, and the others keep Hartree–Fock's energies, which are often too deep. The rates depend strongly on those levels, so they're rougher than the peak. It's the total over all the ions that a collision gives, but leaves out excitation followed by autoionisation. Orbitals of like energies are listed together. Atoms beyond Ne have that basis uncontracted, and SBKJC core potentials, after Huo and Kim (Chem. Phys. Lett. 319, 576). Ionisation from those cores is left out.", "on_G₀W₀'s_levels": "The same sum, on ωB97X-D3(BJ)'s orbitals in that basis, with their binding energies from PySCF's G₀W₀ (density-fitted, by analytic continuation), and with no level moved. Each estimates a band of the photoelectron spectrum, without spin–orbit coupling, though beyond about 20 eV a real band often breaks up into satellites. Levels that DFT puts deeper than 40 eV only keep DFT's energies, and are marked so. A level's make-up is Löwdin's, in the free atoms' orbitals. Each spin has levels of its own, which only roughly stand for the ion's multiplets.", "dipole_and_polarisability": "ωB97M-V without its VV10 term, in PySCF, with all electrons in x2c-TZVPPall and diffuse functions. The polarisability is the electronic part alone, from the dipole in small static fields."}, "checks_against_measurements": ["On 1 measured peak cross section of a transition metal's compound, BEB on Hartree–Fock's levels is off by 0.30 Å² (2.0%), but that is too few to judge. BEB on G₀W₀'s levels is off by 9.7%.", "The rates, and the cross sections away from the peak, aren't checked.", "On 23 measured first photoelectron bands of transition metals' compounds (mostly closed shells), G₀W₀ is off by a mean of 0.25 eV (2.6%) and at most 0.7 eV, which passes the limit of 5% that was set beforehand. Their deeper levels aren't checked.", "On 16 measured polarisabilities (of hydrides, halides, three metallocenes and OsO4), ωB97M-V is off by a mean of 0.31 Å³ (3.6%), which passes the limit of 6% that was set beforehand, as do its trends. It had no case like this one, so this counts as unchecked."], "doubts": ["Some of these results are doubtful; see the notes after them."], "vertical_ionisation_energy_eV": {"ωB97M-V": 8.49, "PBE0-D3(BJ)": 8.32, "r²SCAN-D4": 8.0, "B2GP-PLYP-D3(BJ)": 8.06, "CCSD(T)": 8.17}, "Hartree–Fock_orbitals_[binding_eV,kinetic_eV,electrons]": [[11.5, 39.3, 1], [11.8, 40.1, 1], [12.4, 71.7, 1, "moved to the ionisation energy"], [12.5, 23.0, 2], [12.8, 22.7, 6], [13.6, 28.5, 2], [14.1, 27.7, 1], [14.6, 47.9, 1], [15.5, 45.3, 1], [15.9, 56.3, 1], [18.1, 35.1, 2], [29.0, 16.0, 4], [30.5, 50.6, 2], [49.8, 66.4, 1], [51.3, 65.1, 2], [52.8, 65.7, 2], [53.7, 65.9, 1], [81.2, 37.2, 1], [83.1, 37.3, 1], [423.1, 601.9, 2]], "BEB_cross_section_Å²": {"10 eV": 0.0839, "12 eV": 0.224, "15 eV": 1.57, "20 eV": 4.45, "30 eV": 8.19, "50 eV": 11.2, "70 eV": 11.9, "100 eV": 11.6, "200 eV": 9.22, "500 eV": 5.43, "1000 eV": 3.3}, "its_peak": {"eV": 74, "Å²": 11.9}, "BEB_rate_coefficient_for_Maxwellian_electrons_m³_per_s": {"kT = 2 eV": {"value": 2.4e-16, "with_the_methods'_highest_and_lowest_ionisation_energies": [2.4e-16, 2.8e-16]}, "kT = 3 eV": {"value": 2.2e-15, "with_the_methods'_highest_and_lowest_ionisation_energies": [2.2e-15, 2.3e-15]}, "kT = 5 eV": {"value": 1.5e-14, "with_the_methods'_highest_and_lowest_ionisation_energies": [1.5e-14, 1.6e-14]}, "kT = 10 eV": {"value": 8.2e-14, "with_the_methods'_highest_and_lowest_ionisation_energies": [8.2e-14, 8.3e-14]}}, "on_G₀W₀'s_levels": {"G₀W₀_levels_[binding_eV,kinetic_eV,electrons,make-up]": [[8.7, 88.9, 1, "76% Ti 3d"], [10.8, 43.1, 2, "84% N 2p"], [11.9, 23.4, 4, "96% Cl 3p"], [12.1, 23.9, 4, "90% Cl 3p"], [12.6, 31.1, 2, "86% Cl 3p"], [13.1, 29.7, 1, "81% Cl 3p"], [13.2, 35.4, 1, "73% Cl 3p"], [14.1, 49.0, 2, "64% N 2p"], [17.1, 36.2, 2, "64% N 2p, 31% H 1s"], [24.3, 16.3, 4, "91% Cl 3s"], [26.7, 51.4, 2, "61% N 2s, 29% H 1s"], [44.3, 65.0, 2, "99% Ti 3p", "DFT's"], [45.4, 64.9, 4, "98% Ti 3p", "DFT's"], [70.3, 36.9, 2, "98% Ti 3s", "DFT's"], [392.2, 601.4, 2, "100% N 1s", "DFT's"]], "BEB_cross_section_Å²": {"10 eV": 0.0583, "12 eV": 0.28, "15 eV": 2.22, "20 eV": 5.43, "30 eV": 9.54, "50 eV": 12.7, "70 eV": 13.3, "100 eV": 12.9, "200 eV": 10.2, "500 eV": 5.98, "1000 eV": 3.62}, "its_peak": {"eV": 72, "Å²": 13.3}, "BEB_rate_coefficient_for_Maxwellian_electrons_m³_per_s": {"kT = 2 eV": 3.2e-16, "kT = 3 eV": 2.8e-15, "kT = 5 eV": 1.9e-14, "kT = 10 eV": 9.6e-14}, "agreement": "Its first level, at 8.68 eV, is 2% above ωB97M-V's vertical ionisation energy. Its peak is 12% above that on Hartree–Fock's levels, and its rate at kT = 3 eV is 29% above theirs."}, "in_ωB97M-V": {"dipole_moment_D": 2.84, "mean_polarisability_Å³": 10.9}, "atoms_in_ωB97X-D3(BJ)_Å": "Ti 0.000 0.000 0.000; Cl -1.534 1.282 -0.962; Cl -0.080 -0.795 2.069; N 1.494 -0.452 -1.028; H 1.646 -0.167 -1.988; H 2.273 -1.014 -0.707", "notes_on_the_results": {"doubts": ["CCSD(T) is unsure, since its triples move it by 0.71 eV for the vertical ionisation energy."]}, "run_times": ["ωB97X-D3(BJ) relaxations of a neutral species, with its vibrations, and its single points in four functionals and with spin–orbit coupling, and its ions at that structure, its Hartree–Fock orbitals and its dipole in small fields, in PySCF (6 atoms): 742 s on 4 vCPUs (AMD EPYC).", "ωB97X-D3(BJ) single points of a neutral and its cation, with the neutral's Hartree–Fock orbitals and G0W0 levels, in PySCF (6 atoms): 86 s on 4 vCPUs (Intel Xeon)."]}